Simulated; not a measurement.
{"formula": "RaPbZrTiO6", "space_group": "P4mm", "property": "electric field gradients and quadrupole couplings", "method": {"name": "r²SCAN", "program": "dft", "known_error": "In our tests on 74 crystals, 83 quadrupole couplings of various elements lay typically 10% from the measured ones, and within 25% four times in five, though small ones can be far off."}, "notes": ["The gradients are for atoms at rest. Vzz is the tensor's principal value of largest size. A coupling is the size of eQVzz/h, for the isotope's tabulated quadrupole moment Q (Stone, IAEA, INDC(NDS)-0833, 2021). A site's number counts its element's sites in the structure's order.", "Spin–orbit coupling is left out, which can move the gradients at and beside Pb. In our tests it moved some heavy elements' by next to nothing, and Bi's in Bi₂Se₃ by over half.", "We haven't compared a gradient at Ra and Pb with measurement, so the known error doesn't cover it.", "The remaining notes are on the crystal's structure and ground state.", "Nearly all the compounds of Ra from which the hull is built are copies of like elements' compounds, so a missing competing phase is likelier than usual.", "The gap in r²SCAN is typically 20 to 30% too narrow, by our tests."], "values": {"sites": {"Ra": {"Vzz_1e21_V_per_m2": 0.031, "asymmetry": 0.0}, "Pb": {"Vzz_1e21_V_per_m2": -4.35, "asymmetry": 0.0}, "Zr": {"Vzz_1e21_V_per_m2": 13.3, "asymmetry": 0.0, "isotope": "91Zr", "quadrupole_coupling_size_MHz": 56.5, "highest_NQR_line_MHz": 16.9}, "Ti": {"Vzz_1e21_V_per_m2": -4.45, "asymmetry": 0.0, "Vzz_axis": "along c (towards a neighbouring O)", "isotope": "49Ti", "quadrupole_coupling_size_MHz": 26.6, "highest_NQR_line_MHz": 5.7}, "O1": {"Vzz_1e21_V_per_m2": -0.28, "asymmetry": 0.0, "isotope": "17O", "quadrupole_coupling_size_MHz": 0.176, "highest_NQR_line_MHz": 0.053}, "O2": {"Vzz_1e21_V_per_m2": -0.52, "asymmetry": 0.0, "isotope": "17O", "quadrupole_coupling_size_MHz": 0.32, "highest_NQR_line_MHz": 0.096}, "O3": {"Vzz_1e21_V_per_m2": -2.78, "asymmetry": 0.12, "isotope": "17O", "quadrupole_coupling_size_MHz": 1.72, "highest_NQR_line_MHz": 0.514}, "O4": {"Vzz_1e21_V_per_m2": -2.06, "asymmetry": 0.26, "isotope": "17O", "quadrupole_coupling_size_MHz": 1.27, "highest_NQR_line_MHz": 0.377}}}, "structure": {"cell": {"a": 4.028, "c": 8.842}, "sites": [["Ra", "1a", 0, 0, 0], ["Pb", "1a", 0, 0, 0.4572], ["Zr", "1b", 0.5, 0.5, 0.7254], ["Ti", "1b", 0.5, 0.5, 0.2575], ["O", "1b", 0.5, 0.5, 0.0564], ["O", "1b", 0.5, 0.5, 0.5022], ["O", "2c", 0.5, 0, 0.2805], ["O", "2c", 0.5, 0, 0.7787]], "relaxed_in": "r²SCAN", "starting_structure": "a guess, made by putting other elements into another crystal's structure, with its cell estimated from like compounds, by learned potentials and a fit to DFT's volumes"}, "ground_state": {"method": "r²SCAN", "program": "dft", "energy_above_hull_meV_per_atom": 39, "magnetic_order": "none"}, "run_times": {"this_property": ["r²SCAN single point with electric field gradients (10 atoms, 294 k-points): 53 s on 4 vCPUs (Intel Xeon)."]}}